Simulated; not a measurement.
{"formula": "Mo3Te4Se2", "space_group": "P3m1", "property": "orbital make-up of the electronic states", "method": {"name": "r²SCAN+rVV10, with Löwdin's projections of the states", "program": "our DFT code", "known_error": "In our tests on 61 crystals, our DFT code and VASP agreed within 0.05 eV on a centre and 1 point on a share nine times in ten, but another choice of orbitals often changes a share by 10 to 60% of itself, and typically moves a centre by 0.1 eV, or by 0.3 for an early metal's d and 0.7 for a metal's p."}, "notes": ["Our DFT code projects the states on free atoms' orbitals, made orthogonal by Löwdin's method, and our own script averages over energy, so counts and shares are approximate.", "A shell's centre is the mean energy of the middle 80% of its filled states, over all its element's atoms, and its marks are the means around their 10% and 90% points. Its count includes its share of the bonds, so a formally empty shell has one too.", "Energies are from the valence-band top, and states are counted down to −17 eV. A shell may have gaps between its marks, so its centre is a mean and needn't be a level. Weight in a distant band can pull a mark far out, and the centre too.", "The shares of the highest filled and the lowest empty state are means over any states that are degenerate with them. Those within 0.3 eV can differ, since a flatter band nearby can outweigh that state.", "The rest of the states lies in shells that aren't named, such as most elements' outer s, or in no orbital, as between the atoms. Most metals' empty p shells aren't projected on, so their neighbours' counts and shares take in part of that weight.", "These states are calculated without spin–orbit coupling, which would split Se 4p and Te 5p."], "caution": "The crystal's structure or ground state is in some doubt; see the notes after the results.", "values": {"filled_shells": {"Mo 4d": {"electrons_per_atom": 5.4, "centre_eV": -2.54, "lower_mark_eV": -6.5, "upper_mark_eV": -0.6}, "Te 5s": {"electrons_per_atom": 1.8, "centre_eV": -11.27, "lower_mark_eV": -12.5, "upper_mark_eV": -6.6}, "Te 5p": {"electrons_per_atom": 4.1, "centre_eV": -3.07, "lower_mark_eV": -5.3, "upper_mark_eV": -0.8}, "Se 4p": {"electrons_per_atom": 4.2, "centre_eV": -3.68, "lower_mark_eV": -5.6, "upper_mark_eV": -1.7}}, "shares_within_0.3_eV_of_the_valence_band_top_percent": {"Mo 4d": 59, "Te 5p": 35, "Se 4p": 1, "Te 5s": 1, "the rest": 4}, "shares_within_0.3_eV_of_the_conduction_band_bottom_percent": {"Mo 4d": 84, "Se 4p": 10, "the rest": 5}, "shares_of_the_highest_filled_state_percent": {"Mo 4d": 83, "Te 5p": 15, "the rest": 2}, "shares_of_the_lowest_empty_state_percent": {"Mo 4d": 84, "Se 4p": 9, "the rest": 7}}, "structure": {"cell": {"a": 3.457, "c": 21.417}, "sites": [["Mo", "1a", 0, 0, 0], ["Mo", "1a", 0, 0, 0.3479], ["Mo", "1b", "1/3", "2/3", 0.6648], ["Te", "1a", 0, 0, 0.5795], ["Te", "1a", 0, 0, 0.7501], ["Te", "1b", "1/3", "2/3", 0.0853], ["Te", "1b", "1/3", "2/3", 0.9147], ["Se", "1b", "1/3", "2/3", 0.2728], ["Se", "1b", "1/3", "2/3", 0.4232]], "relaxed_in": "r²SCAN+rVV10", "starting_structure": "a calculated one from the Alexandria database"}, "ground_state": {"method": "r²SCAN+rVV10", "program": "our DFT code", "energy_above_hull_meV_per_atom": 38, "magnetic_order": "none"}, "notes_on_the_results": {"notes": ["The remaining notes are on the crystal's structure and ground state.", "In r²SCAN+rVV10, a gap as narrow as this crystal's is often half the real one, or less."]}, "run_times": {"this_property": ["Our DFT code, r²SCAN+rVV10 single point with density of states (9 atoms, 300 k-points, 1,083-point k-mesh for the density of states): 28 s on 16 vCPUs (AMD EPYC)."]}}